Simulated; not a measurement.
{"material": "amorphous SiO₂/largely crystalline HfO₂ with an oxide layer of 50% Dy and 50% Po", "family": "dipole layers between amorphous silica and largely crystalline hafnia", "design": {"dopant": "Dy", "codopant": "Po", "share": 50}, "added_cations_1e14_per_cm2": {"Dy": 3.63, "Po": 3.63}, "method": "Learned potentials made this structure. NEP89 quenched the two films, and PET-MAD relaxed them, and then, with every mass set to 25 u, melted the middle of the stack at 5000 K, held it at 3200 K for 4.5 ps, cooled it to 1400 K in 9 ps and then to 100 K, and relaxed it. r²SCAN in our DFT code at 500 eV (PAW, Γ point, dipole correction) then relaxed it for up to 12 steps, towards 0.12 eV/Å. Atoms tagged 0 stayed where the potentials put them, and those tagged 2 moved as one body. The undoped stacks' and crystalline oxides' values were calculated beforehand in our DFT code, with the same PAW files. A threshold shift is the vacuum step of a blank, which is the same stack with a layer of HfO₂, less this stack's. The learned potential is poor for open 4f shells, so it melted Y in place of Dy, and only the DFT relaxation tells the two apart. There Dy is trivalent, with its 4f electrons held in the core, so their levels are left out of the gap.", "check_against_measurements": "This method missed its check: for six elements, differences between mean shifts were 0.32 V off, where 0.25 was allowed and predicting no change gives 0.44. That supports a large change's direction, and not its size. The other quantities are unchecked. Measured with Dy alone, in other stacks: about −0.25 V from a 1 nm cap, of which an unknown share reached the interface (Van Elshocht et al., Journal of Vacuum Science and Technology B 27, 209, 2009). No measured shift was compared for Po.", "limits": "There is no silicon channel, gate metal or fixed charge, and the layer was put at the interface by hand. The potentials have no explicit long-range electrostatics. PET-MAD's energies favour large dipoles more than r²SCAN's do, so it probably exaggerates differences between layers. The slab's free faces can set its gap. The melt's height is fixed by an assumed volume for each oxide, which the added thickness mostly repeats.", "note": "This is one small glass. Its step scatters from glass to glass by 0.6 to 1.2 V, depending on the layer, so only the mean of many is a prediction. A state's shares are as our DFT code divides it among the atoms, and another division would give other shares.", "caution": "Some of these results are doubtful; see the notes after them.", "zero_of_the_shifts": "The blank only adds HfO₂ to HfO₂, which should shift nothing, yet its vacuum step lies 0.26 ± 0.05 V from that of the stack with no layer, for an unknown cause. So the zero of these shifts is unsure by about that much, and those from the blank were mostly more negative than the measured ones.", "threshold_shift_of_all_cells_V": {"mean": -0.681, "standard_error": 0.073, "cells": 126, "mean_from_the_stack_with_no_layer": -0.402}, "r2SCAN": {"vacuum_step_hafnia_less_silica_eV": -0.572, "slab_gap_eV": 2.555, "highest_filled_state_shares": {"O": 0.95, "Si": 0.0, "Hf": 0.04, "Dy": 0.0, "Po": 0.0}, "lowest_empty_state_shares": {"O": 0.47, "Si": 0.01, "Hf": 0.02, "Dy": 0.02, "Po": 0.49}, "threshold_shift_V": -1.054, "largest_force_left_eV_per_angstrom": 0.136, "dopants": {"Dy": {"effective_coordination_number": 5.38, "oxygen_bond_angstrom": 2.27, "share_of_its_oxygens_on_Si": 0.38, "share_of_its_oxygens_on_Hf": 0.43}, "Po": {"effective_coordination_number": 3.64, "oxygen_bond_angstrom": 2.077, "share_of_its_oxygens_on_Si": 0.25, "share_of_its_oxygens_on_Hf": 0.42}}, "Si_O_Si_bridges": 44, "oxygens_on_one_Si": 8, "O_O_bonds": 0}, "structure_from_the_learned_potentials": {"cell_angstrom": [10.5, 10.5, 30.0], "elements": "O O O Si O Si Si Si O O O O O O Si O Si Si O O O O O O Si O Si O O Si Si Si O Si O O O Si Si O O O O O O O O Si O O O Si O Si O O O O O O Si O Si O Si O Si O Si O Si O O O O O O O Hf O O O O O O Hf Hf Hf O Hf O Hf O O Hf O O O O O O O O O O Hf O O Hf O O O O Hf O Hf Hf O O O O Hf O Hf O O Hf O O O Hf Hf O O Hf Hf Hf Hf O Hf Hf O O Hf O Dy O O Dy Po O O O O O O Po Dy O O O O O Dy Po Po", "tags": "1010001111111110011110001100010101011111001110111010111000000010011100001121121121221222111112221212112112221122111122222121122111112122222122211111111111111111111111", "positions_angstrom": [[5.929, 7.663, 11.759], [4.009, 0.845, 6.044], [1.792, 0.986, 12.047], [4.506, 9.771, 6.158], [3.148, 3.468, 6.511], [2.521, 4.906, 7.107], [3.235, 4.929, 10.091], [9.32, 2.936, 9.513], [4.672, 2.917, 14.359], [7.24, 3.275, 14.828], [6.721, 8.221, 14.901], [9.554, 8.887, 12.592], [1.834, 5.236, 10.863], [6.354, 3.783, 12.367], [2.241, 6.007, 15.037], [4.399, 2.02, 8.404], [7.486, 9.611, 6.35], [4.737, 2.498, 9.902], [1.548, 1.541, 16.374], [4.266, 9.879, 12.351], [7.137, 10.373, 12.105], [7.993, 0.663, 6.209], [10.472, 0.589, 6.593], [8.596, 8.468, 5.936], [5.585, 10.481, 11.468], [7.049, 5.628, 10.571], [9.773, 7.464, 6.492], [3.448, 8.718, 5.447], [9.188, 4.302, 8.621], [2.605, 10.226, 12.821], [3.411, 1.947, 7.106], [5.969, 3.754, 13.947], [0.634, 7.739, 5.602], [0.476, 1.938, 11.666], [2.069, 1.305, 7.764], [1.749, 8.824, 12.535], [0.235, 6.411, 12.535], [8.732, 10.039, 11.708], [1.165, 5.021, 12.338], [8.38, 3.257, 10.787], [2.666, 6.396, 6.399], [0.243, 10.16, 8.989], [8.752, 9.347, 10.209], [3.474, 3.363, 10.422], [9.657, 0.922, 11.94], [9.349, 5.873, 6.419], [5.72, 9.836, 10.029], [0.376, 8.004, 12.104], [0.412, 7.947, 10.486], [8.902, 1.745, 8.487], [6.034, 3.436, 9.736], [9.834, 4.478, 7.132], [4.384, 5.842, 10.757], [6.966, 4.046, 10.911], [0.262, 2.456, 10.128], [1.863, 9.152, 7.288], [10.144, 7.732, 8.068], [6.03, 9.548, 5.577], [9.42, 3.087, 6.327], [0.948, 4.583, 7.281], [9.185, 1.55, 6.887], [3.348, 5.159, 8.465], [5.785, 6.661, 10.532], [7.209, 9.273, 7.913], [2.166, 7.961, 6.173], [2.166, 5.188, 13.592], [10.065, 8.749, 9.381], [5.078, 1.47, 11.108], [1.078, 0.036, 7.649], [4.611, 9.432, 7.756], [5.838, 8.989, 8.711], [5.655, 7.423, 9.099], [3.448, 6.14, 18.846], [2.997, 4.948, 16.01], [1.672, 4.392, 24.5], [0.78, 6.453, 15.59], [8.338, 7.94, 20.661], [4.111, 0.883, 24.55], [9.797, 0.939, 19.072], [8.35, 4.381, 20.708], [1.707, 2.645, 22.544], [9.102, 1.252, 16.92], [1.671, 0.892, 24.497], [6.924, 7.886, 24.501], [0.562, 0.866, 20.826], [5.549, 4.386, 23.027], [0.3, 4.389, 23.025], [8.217, 6.135, 24.125], [7.225, 5.473, 16.558], [7.218, 2.608, 20.469], [5.839, 0.916, 20.922], [1.976, 6.156, 20.379], [3.072, 7.906, 20.661], [4.114, 4.385, 24.551], [5.548, 0.884, 23.028], [9.362, 0.888, 24.553], [8.562, 2.756, 18.868], [1.709, 9.637, 22.543], [4.19, 0.806, 16.993], [9.364, 4.387, 24.55], [0.605, 6.198, 18.908], [5.834, 9.762, 18.985], [9.68, 2.64, 22.735], [5.982, 2.471, 18.858], [3.36, 2.742, 18.757], [8.215, 9.635, 24.126], [9.685, 9.64, 22.737], [4.432, 2.635, 22.737], [7.2, 9.697, 20.452], [3.064, 4.386, 20.659], [6.959, 6.137, 22.542], [9.683, 6.137, 22.731], [0.335, 9.702, 15.749], [4.556, 4.383, 19.262], [5.817, 7.911, 20.874], [9.829, 4.448, 19.212], [8.214, 2.637, 24.128], [4.434, 9.634, 22.735], [6.96, 9.631, 22.544], [6.923, 4.389, 24.498], [1.673, 7.886, 24.494], [4.544, 0.9, 18.985], [1.71, 6.134, 22.538], [9.743, 7.882, 19.179], [5.522, 8.049, 17.262], [4.434, 6.135, 22.734], [0.298, 0.89, 23.027], [3.075, 0.836, 20.422], [8.404, 0.885, 20.564], [5.805, 4.294, 20.879], [1.911, 9.616, 20.337], [1.953, 2.622, 20.366], [9.365, 7.885, 24.547], [0.548, 2.642, 18.934], [0.301, 7.886, 23.022], [5.552, 7.884, 23.028], [2.965, 6.134, 24.123], [2.964, 2.636, 24.126], [4.114, 7.884, 24.551], [7.258, 6.129, 20.454], [2.965, 9.633, 24.125], [6.957, 2.635, 22.545], [6.921, 0.886, 24.498], [4.599, 7.87, 19.236], [9.529, 4.458, 16.974], [5.061, 7.742, 13.621], [5.871, 6.067, 19.003], [8.647, 6.141, 18.985], [2.484, 9.896, 16.486], [7.182, 9.076, 16.716], [8.503, 9.602, 18.754], [2.782, 10.476, 14.375], [0.528, 7.942, 20.83], [3.245, 9.414, 18.632], [0.565, 3.44, 12.447], [0.572, 4.41, 20.861], [5.204, 5.875, 16.296], [7.439, 3.214, 16.965], [8.886, 7.758, 16.918], [0.548, 9.692, 18.794], [5.598, 5.421, 14.231], [3.253, 7.305, 14.887], [5.173, 3.992, 17.143], [3.48, 2.737, 16.125], [10.372, 1.061, 15.361], [9.177, 6.03, 15.734]]}, "structure_after_r2SCAN": {"cell_angstrom": [10.5, 10.5, 30.0], "elements": "O O O Si O Si Si Si O O O O O O Si O Si Si O O O O O O Si O Si O O Si Si Si O Si O O O Si Si O O O O O O O O Si O O O Si O Si O O O O O O Si O Si O Si O Si O Si O Si O O O O O O O Hf O O O O O O Hf Hf Hf O Hf O Hf O O Hf O O O O O O O O O O Hf O O Hf O O O O Hf O Hf Hf O O O O Hf O Hf O O Hf O O O Hf Hf O O Hf Hf Hf Hf O Hf Hf O O Hf O Dy O O Dy Po O O O O O O Po Dy O O O O O Dy Po Po", "tags": "1010001111111110011110001100010101011111001110111010111000000010011100001121121121221222111112221212112112221122111122222121122111112122222122211111111111111111111111", "positions_angstrom": [[5.953, 7.695, 11.745], [4.009, 0.845, 6.044], [1.797, 1.012, 12.082], [4.506, 9.771, 6.158], [3.148, 3.468, 6.511], [2.521, 4.906, 7.107], [3.258, 4.94, 10.094], [9.322, 2.936, 9.51], [4.732, 3.104, 14.356], [7.333, 3.488, 14.738], [6.765, 8.589, 14.769], [9.574, 8.892, 12.576], [1.863, 5.248, 10.876], [6.339, 3.883, 12.315], [2.252, 6.09, 15.008], [4.399, 2.02, 8.404], [7.486, 9.611, 6.35], [4.767, 2.532, 9.88], [1.594, 1.741, 16.226], [4.284, 9.926, 12.294], [7.165, 10.399, 12.084], [7.993, 0.663, 6.209], [10.472, 0.589, 6.593], [8.596, 8.468, 5.936], [5.621, 10.523, 11.437], [7.089, 5.67, 10.529], [9.773, 7.464, 6.492], [3.448, 8.718, 5.447], [9.188, 4.302, 8.621], [2.626, 10.238, 12.821], [3.411, 1.947, 7.106], [6.019, 3.938, 13.908], [0.634, 7.739, 5.602], [0.485, 1.95, 11.655], [2.069, 1.305, 7.764], [1.774, 8.845, 12.498], [0.245, 6.426, 12.516], [8.751, 10.038, 11.694], [1.174, 5.031, 12.338], [8.376, 3.261, 10.778], [2.666, 6.396, 6.399], [0.243, 10.16, 8.989], [8.758, 9.338, 10.202], [3.5, 3.376, 10.421], [9.674, 0.926, 11.922], [9.349, 5.873, 6.419], [5.743, 9.866, 10.009], [0.4, 8.02, 12.09], [0.439, 7.957, 10.472], [8.902, 1.745, 8.487], [6.049, 3.484, 9.692], [9.834, 4.478, 7.132], [4.413, 5.846, 10.752], [6.982, 4.092, 10.872], [0.27, 2.462, 10.116], [1.863, 9.152, 7.288], [10.144, 7.732, 8.068], [6.03, 9.548, 5.577], [9.42, 3.087, 6.327], [0.948, 4.583, 7.281], [9.185, 1.55, 6.887], [3.348, 5.159, 8.465], [5.803, 6.678, 10.536], [7.209, 9.273, 7.913], [2.166, 7.961, 6.173], [2.129, 5.171, 13.624], [10.071, 8.746, 9.378], [5.143, 1.515, 11.082], [1.078, 0.036, 7.649], [4.611, 9.432, 7.756], [5.838, 8.989, 8.711], [5.655, 7.423, 9.099], [3.599, 6.33, 18.706], [2.995, 5.083, 16.041], [1.819, 4.594, 24.372], [0.81, 6.638, 15.509], [8.492, 8.131, 20.531], [4.258, 1.085, 24.422], [9.93, 1.146, 18.964], [8.508, 4.586, 20.578], [1.854, 2.848, 22.415], [9.132, 1.468, 16.778], [1.818, 1.094, 24.368], [7.071, 8.089, 24.373], [0.701, 1.047, 20.679], [5.696, 4.588, 22.899], [0.448, 4.591, 22.897], [8.364, 6.337, 23.997], [7.268, 5.704, 16.453], [7.371, 2.811, 20.353], [5.981, 1.084, 20.771], [2.12, 6.346, 20.248], [3.223, 8.081, 20.546], [4.261, 4.587, 24.423], [5.696, 1.086, 22.9], [9.509, 1.09, 24.424], [8.722, 2.951, 18.76], [1.856, 9.839, 22.414], [4.259, 0.964, 16.918], [9.512, 4.589, 24.422], [0.762, 6.4, 18.768], [6.071, 9.94, 18.788], [9.827, 2.842, 22.607], [6.136, 2.667, 18.74], [3.513, 2.91, 18.657], [8.362, 9.837, 23.998], [9.832, 9.842, 22.609], [4.579, 2.837, 22.609], [7.382, 9.902, 20.332], [3.216, 4.585, 20.533], [7.106, 6.34, 22.413], [9.83, 6.34, 22.603], [0.315, 9.917, 15.593], [4.71, 4.563, 19.158], [5.975, 8.131, 20.74], [9.979, 4.646, 19.082], [8.361, 2.839, 23.999], [4.581, 9.836, 22.606], [7.107, 9.834, 22.416], [7.07, 4.591, 24.369], [1.82, 8.088, 24.366], [4.692, 1.069, 18.904], [1.857, 6.336, 22.41], [9.886, 8.077, 19.041], [5.541, 8.2, 17.093], [4.581, 6.337, 22.606], [0.445, 1.093, 22.899], [3.223, 1.044, 20.34], [8.554, 1.107, 20.477], [5.962, 4.484, 20.756], [2.07, 9.82, 20.224], [2.094, 2.823, 20.246], [9.512, 8.087, 24.419], [0.711, 2.851, 18.8], [0.448, 8.088, 22.894], [5.699, 8.086, 22.899], [3.112, 6.336, 23.995], [3.111, 2.839, 23.998], [4.261, 8.086, 24.423], [7.413, 6.328, 20.334], [3.112, 9.836, 23.997], [7.104, 2.838, 22.416], [7.068, 1.088, 24.369], [4.744, 8.047, 19.138], [9.599, 4.662, 16.846], [5.072, 7.961, 13.598], [6.022, 6.257, 18.889], [8.797, 6.347, 18.854], [2.433, 10.128, 16.538], [7.207, 9.247, 16.625], [8.748, 9.839, 18.689], [2.873, 10.414, 14.37], [0.674, 8.176, 20.67], [3.458, 9.638, 18.598], [0.56, 3.451, 12.434], [0.725, 4.616, 20.724], [5.204, 6.021, 16.217], [7.532, 3.447, 16.883], [8.94, 7.961, 16.811], [0.823, 9.945, 18.556], [5.65, 5.606, 14.174], [3.319, 7.316, 14.774], [5.265, 4.162, 17.05], [3.54, 2.899, 16.119], [10.402, 1.275, 15.246], [9.202, 6.228, 15.649]]}, "notes_on_the_results": {"known_limit": "Where our DFT code holds a lanthanide's 4f shell in the core, it uses pslibrary's PAW files with an added f projector. That projector was set by agreement with VASP, so a repeat in VASP isn't wholly independent. "}, "run_times": ["melt and quench of 2 cells with the learned potential PET-MAD, 64 runs (166 atoms): 2,064 to 7,037 s each on 4 vCPUs (AMD EPYC, Intel Xeon).", "r²SCAN relaxation in our DFT code, 128 runs (166 atoms): 518 to 2,985 s each on 16 vCPUs (AMD EPYC, Intel Xeon).", "HSE06 single point in our DFT code, 4 runs (166 atoms): 875 to 1,582 s each on 16 vCPUs (AMD EPYC, Intel Xeon)."]}